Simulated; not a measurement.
{"formula": "Ge3Si2O(PO4)6", "space_group": "P-31c", "property": "refractive index and optical absorption", "method": {"name": "r²SCAN by independent particles, moved to HSE06's gap, without excitons, local fields, phonons or spin–orbit coupling", "program": "dft", "known_error": "In our tests on 54 crystals with direct gaps over 1.2 eV, it missed the refractive index measured below the gap by 3% on average, while Abbe numbers were about a quarter too high, and absorption near the edge was often only half the measured."}, "notes": ["The onsets share the error of HSE06's gap. In our tests on 19 crystals other than halides to which it gave over 6 eV, HSE06 missed the measured gap, mostly an edge of absorption, by 0.65 eV on average, and was usually too narrow.", "The remaining notes are on the crystal's structure and ground state.", "The gap in r²SCAN is typically 20 to 30% too narrow, by our tests."], "values": {"refractive_index_at_long_wavelengths": 1.57, "electronic_permittivity": 2.47, "refractive_index_at_589_nm": 1.58, "birefringence_at_long_wavelengths": 0.003, "birefringence_at_589_nm": 0.003, "abbe_number": 81, "onset_of_direct_absorption_at_1_per_μm_eV": 7.31, "onset_above_band_gap_eV": 0.69, "onset_of_direct_absorption_at_10_per_μm_eV": 7.85, "direct_absorption_at_589_nm_per_μm": 0, "efficiency_of_an_ideal_solar_cell_0.5_μm_thick_by_direct_absorption_percent": 0.0}, "structure": {"cell": {"a": 7.98, "c": 16.496}, "sites": [["Ge", "2c", "1/3", "2/3", 0.25], ["Ge", "4f", "1/3", "2/3", 0.5241], ["Si", "4e", 0, 0, 0.1531], ["P", "12i", 0.0475, 0.3855, 0.3922], ["O", "2a", 0, 0, 0.25], ["O", "12i", 0.0463, 0.207, 0.8828], ["O", "12i", 0.1155, 0.5405, 0.9105], ["O", "12i", 0.1373, 0.4717, 0.311], ["O", "12i", 0.1988, 0.4445, 0.4592]], "relaxed_in": "r²SCAN", "starting_structure": "a measured one from the Crystallography Open Database"}, "ground_state": {"method": "r²SCAN", "program": "dft", "energy_above_hull_meV_per_atom": 0, "magnetic_order": "none"}, "notes_on_the_results": {"notes": ["Every transition is moved up by 1.25 eV, which makes the least direct gap 6.62 eV, as in HSE06. That is also its band gap.", "The transition across r²SCAN's least direct gap, at Γ, is forbidden or nearly so: its Kane energy 2|p|²/m is under 0.01 eV. The first transition at that point whose mean Kane energy is 1 eV or more lies 1.35 eV higher.", "Direct absorption that is under 1 per μm, but can still matter in a thick piece, begins at the least direct gap of 6.62 eV.", "Some polarisation reaches 1 per μm at 7.27 eV, and at 7.42 eV all of them do, a spread of 0.15 eV. By axis, it is first reached at 7.42 eV across c and 7.27 eV along c.", "Up to 14 eV, the mean ε₂, smoothed, has peaks of 1.1 at 8.5 eV and 3.1 at 12.4 eV."]}, "run_times": {"this_property": ["HSE06 single point with band energies (72 atoms, 12 k-points, bands at 2 k-points): 67 s on 32 vCPUs (AMD EPYC).", "r²SCAN single point with independent-particle optics, 2 runs (72 atoms, 32 k-points): 47 s (1 k-point for the optics, 129 empty bands) and 23 min (201 empty bands) on 16 vCPUs (AMD EPYC).", "Together these used 7.1 vCPU-hours."]}}